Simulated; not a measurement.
{"formula": "Sr2CdUO6", "space_group": "P2_1/c", "property": "Bader charges", "method": {"name": "r²SCAN, with Bader's analysis of the density", "program": "our DFT code", "known_error": "In our tests on over 100 crystals, our DFT code's and VASP's mean charges of an element differed by 0.01 e in the median, and by about 0.3 e at most, in perchlorates, where our DFT code's match a calculation with all the electrons."}, "notes": ["A Bader charge is not an oxidation state: in a salt it's usually smaller, and in an alloy it also counts how the atoms share the space.", "Our own script averages the atoms' charges, and gives any maximum of the density on a bond between two like atoms of a non-metal or metalloid to those atoms.", "The values leave out spin–orbit coupling.", "The remaining notes are on the crystal's structure and ground state.", "Where empty 5f levels set the gap, that in r²SCAN can be far narrower than a hybrid functional's, and we haven't tested it against measurement.", "With spin–orbit coupling a gap in r²SCAN is usually too narrow, so it needn't be nearer the real one than the gap without."], "values": {"mean_charges_e": {"Sr": 1.63, "Cd": 1.32, "U": 2.91, "O": -1.25}, "mean_basin_volumes_Å3": {"Sr": 16.9, "Cd": 14.3, "U": 13.9, "O": 14.7}}, "structure": {"cell": {"a": 5.902, "b": 6.06, "c": 10.219, "beta": 124.8}, "sites": [["Sr", "4e", 0.2344, 0.0493, 0.7476], ["Cd", "2a", 0, 0, 0], ["U", "2d", 0.5, 0, 0.5], ["O", "4e", 0.1677, 0.19, 0.4526], ["O", "4e", 0.2547, 0.7191, 0.4424], ["O", "4e", 0.3637, 0.0391, 0.2633]], "relaxed_in": "r²SCAN", "starting_structure": "a calculated one from the Materials Project"}, "ground_state": {"method": "r²SCAN", "program": "our DFT code", "energy_above_hull_meV_per_atom": 2, "magnetic_order": "none"}, "run_times": {"this_property": ["Our DFT code, r²SCAN single point with Bader charges (20 atoms, 140 k-points): 16 s on 16 vCPUs (AMD EPYC)."]}}